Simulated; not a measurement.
{"formula": "C26H36N2O10Zn", "space_group": "C2", "property": "spin–orbit splittings at the band edges", "method": {"name": "r²SCAN with spin–orbit coupling", "program": "dft", "known_error": "In our tests on 11 semiconductors with no atom heavier than tellurium, r²SCAN's split-off energies were typically 5% under the measured ones (in Carrier and Wei, arXiv:cond-mat/0403409), while its gaps are usually too narrow, and its spin splittings have had only one test against measurement (Sakano et al., arXiv:1205.3005)."}, "notes": ["The bands, and so the gap, were made self-consistent with spin–orbit coupling, with no atom moved.", "Coordinates of k are in the reciprocal axes of the conventional cell.", "The remaining notes are on the crystal's structure and ground state.", "In a crystal of molecules, the gap in r²SCAN+rVV10 was typically 35 to 45% narrower than by G₀W₀ in our tests."], "caution": "The crystal's structure or ground state is in some doubt; see the notes after the results.", "structure": {"cell": {"a": 20.896, "b": 6.318, "c": 10.561, "beta": 104.51}, "sites": [["N", "4c", 0.2046, 0.0249, 0.3275], ["H", "4c", 0.024, 0.4029, 0.1353], ["H", "4c", 0.0388, 0.3409, 0.3788], ["H", "4c", 0.0579, 0.3031, 0.5499], ["H", "4c", 0.0506, 0.9315, 0.3705], ["H", "4c", 0.085, 0.5563, 0.1998], ["H", "4c", 0.068, 0.4715, 0.7921], ["H", "4c", 0.1028, 0.4885, 0.483], ["H", "4c", 0.074, 0.9277, 0.5438], ["H", "4c", 0.1115, 0.1763, 0.2488], ["H", "4c", 0.1253, 0.81, 0.4543], ["H", "4c", 0.1693, 0.1626, 0.5439], ["H", "4c", 0.1677, 0.6466, 0.758], ["H", "4c", 0.1972, 0.8841, 0.3678], ["H", "4c", 0.163, 0.9057, 0.1363], ["H", "4c", 0.1804, 0.91, 0.919], ["H", "4c", 0.2056, 0.1475, 0.1455], ["H", "4c", 0.2185, 0.5889, 0.1098], ["H", "4c", 0.2427, 0.7114, 0.614], ["Zn", "2a", 0, 0.7597, 0], ["C", "4c", 0.0584, 0.0718, 0.884], ["C", "4c", 0.0791, 0.3341, 0.4676], ["C", "4c", 0.0926, 0.9434, 0.4563], ["C", "4c", 0.1144, 0.3858, 0.8113], ["C", "4c", 0.1177, 0.1779, 0.8574], ["C", "4c", 0.1271, 0.1566, 0.4582], ["C", "4c", 0.1536, 0.1815, 0.3349], ["C", "4c", 0.1707, 0.4842, 0.7926], ["C", "4c", 0.189, 0.3937, 0.3401], ["C", "4c", 0.178, 0.0709, 0.883], ["C", "4c", 0.2069, -0.0092, 0.1907], ["C", "4c", 0.2314, 0.3788, 0.8211], ["C", "4c", 0.2344, 0.1709, 0.8663], ["O", "4c", 0.0032, 0.159, 0.8561], ["O", "4c", 0.0446, 0.5426, 0.1288], ["O", "4c", 0.069, 0.8878, 0.9368], ["O", "4c", 0.1618, 0.5649, 0.311], ["O", "4c", 0.2533, 0.3749, 0.3832]], "relaxed_in": "r²SCAN+rVV10", "starting_structure": "a measured one from the Crystallography Open Database"}, "values": {"r²SCAN_gap_without_the_coupling_eV": 4.1, "r²SCAN_gap_with_the_coupling_eV": 4.1, "valence_top_at": "zone-boundary point k = (0.5, 0.5, 0)", "conduction_bottom_at": "near k = (0, 0.33, 0.5)", "valence_spin_splitting_meV": 0, "valence_spin_splitting_coefficient_α_eV_Å": "under 0.05", "conduction_spin_splitting_meV": 0}, "ground_state": {"method": "r²SCAN+rVV10", "program": "dft", "energy_above_hull_meV_per_atom": 132, "magnetic_order": "none"}, "notes_on_the_results": {"notes": ["Without the coupling, neither edge is a threefold level that lies clear of the other bands, so no split-off energy is given.", "Spins at the valence edge: the band's two branches lie within 1 meV of each other. Near the zone-boundary point k = (0.5, 0.5, 0) they have no splitting that is linear in k, or one with a coefficient under 0.05 eV Å.", "Spins at the conduction edge: the band's two branches lie within 1 meV of each other. The edge is a valley away from the k-points at which time reversal makes them meet, so it has no linear coefficient.", "The remaining notes are on the crystal's structure and ground state.", "The crystal's relaxation moved far from the starting structure.", "Its cell's b ends 7% longer than in the measured structure from which it began, which is beyond the usual error."]}, "run_times": {"this_property": ["r²SCAN single point, 2 runs (75 atoms): 13 s (16 k-points) and 53 s (72 k-points) on 16 vCPUs (Intel Xeon).", "r²SCAN single point with band energies, 2 runs (75 atoms, 16 k-points): 24 s (bands at 46 k-points) and 45 s (bands at 31 k-points) on 16 vCPUs.", "r²SCAN+SOC single point with band energies (75 atoms, 16 k-points, with a search for the band edges over many further k-points): 4.8 min on 16 vCPUs (Intel Xeon).", "Together these used 1.9 vCPU-hours."]}}